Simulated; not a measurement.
{"material": "Ba₀.₅Sr₀.₅Zr₀.₇₅Sn₀.₂₅O₃/LaInO₃ on PrScO₃(001)", "family": "junctions of perovskite oxides", "design": {"substrate": "PrScO3", "face": "001", "first": "Ba0.5Sr0.5Zr0.75Sn0.25O3", "second": "LaInO3"}, "junction": "Ba₀.₅Sr₀.₅Zr₀.₇₅Sn₀.₂₅O₃/LaInO₃ on PrScO₃(001)", "structure": "perovskite", "substrate": "PrScO₃", "face": "(001)", "method": {"program": "dft", "version": "0.2.0 for most permittivities and relaxations of superlattices", "settings": "PAW at 520 eV. Each layer is relaxed in r²SCAN as a strained bulk crystal. Its band edges are those of a dielectric-dependent hybrid, which is PBE0 with its share of exact exchange set once to the inverse of the layer's electronic permittivity in r²SCAN. r²SCAN adds the shifts from a finer k-mesh and from spin–orbit coupling. The potentials at the atoms of an r²SCAN superlattice line up the two layers, whose middles are held while the interfaces relax, and the barriers are the mean of its two interfaces'."}, "check_against_measurements": {"summary": "The barrier for holes was compared with five measured junctions (Schafranek et al., 2011; Treske et al., 2015; Baniecki et al., 2017; Kim et al., 2019; Hoffmann et al., 2026), which are too few for a verdict. Two of the five are photoemission values that their authors think 0.3 and 0.4 eV too small, and two more junctions were left out since laboratories disagree. Its mean error was 0.58 eV in a value, more than the measured values' mean size of 0.34 eV, and 0.43 eV in a change between two junctions, which beats predicting no change (0.73 eV) only through one of the five. Two barriers calculated as 1.1 eV were measured as 0.16 and 0.30 eV, and one calculated as −0.54 eV as 0.15 eV. HSE06, which hadn't been chosen beforehand, did better on the same five, with 0.37 eV in a value and 0.16 eV in a change. The barrier for electrons did worse than predicting no change, with a mean error of 1.2 eV on six junctions, whose values were derived from valence offsets and gaps, or from tunnelling fits that their authors call underestimates (Kim et al., 2017 and 2019; Cho et al., 2021). Alloys and the gaps are unchecked.", "properties": {"barrier for holes": {"bar": "missed, with too few cases, an error in a change of 0.43 eV, against a bar of 0.35 and 0.73 for predicting no change, and an error in a value of 0.58 eV, against a bar of 0.17", "least_change_taken_as_resolved": "0.75 eV"}}, "failed": {"barrier for electrons": "an error in a change of 0.83 eV, against a bar of 0.13 and 0.27 for predicting no change"}}, "warnings": "An alloy is one small ordered cell, the interfaces are undoped, and the atoms don't vibrate. Whether a layer could be grown, or would relax its strain, separate or take another structure, is untested. Each bulk layer keeps a centre of inversion, so a ferroelectric is calculated unpolarised. The superlattice's free planes can polarise. In five junctions with a titanate, barring their moves in the plane changed the r²SCAN line-up by up to 0.05 eV. Relaxed in the DFT code's r²SCAN, eleven alloys' lattice constants lay from 0.1% below to 0.8% above the interpolated ones, so an alloy's strains can be out by that much. Two B cations in equal amounts are in rock-salt order, whose gap may be far from a random alloy's. The layers share an AO plane at one interface and a BO₂ plane at the other, and the barriers are the mean of the two. Those planes leave no charge even where the cations' valences differ, so any electron gas is left out.", "definitions": "The barrier for electrons is the second layer's conduction edge less the first's, and that for holes is the first's valence edge less the second's. Of the four methods, the last is the result, and the only one that the check against measurements speaks of. The substrate only sets the lattice in the plane. Strain is positive under tension, against a lattice that in an alloy is interpolated linearly between calculated ones.", "barriers_from_the_first_layer_into_the_second_eV": {"r²SCAN": {"electrons": -0.292, "holes": -0.669}, "HSE06": {"electrons": -0.397, "holes": -0.745}, "dielectric-dependent hybrid": {"electrons": -0.46, "holes": -0.805}, "that hybrid with spin–orbit coupling": {"electrons": -0.448, "holes": -0.81}}, "calculated_alignment": "straddling (type I)", "layers": [{"material": "Ba₀.₅Sr₀.₅Zr₀.₇₅Sn₀.₂₅O₃", "is_an_ordered_model_of_an_alloy": true, "strains_along_the_cell_vectors_in_the_plane_percent": [-2.51, -2.51], "principal_strains_in_the_plane_percent": [-2.51, -2.51], "strain_along_the_growth_percent": 2.33, "mean_bonds_A": {"Zr–O": 2.082, "Sn–O": 2.054}, "mean_B_O_B_angles_degrees": {"in the plane": 159.1, "across the plane": 179.9}, "electronic_permittivity_r2scan": 4.27, "share_of_exact_exchange": 0.234, "orbitals_of_the_edges_r2scan": {"valence": {"O 2p": 0.992}, "conduction": {"O 2p": 0.088, "Zr 4d": 0.911}}, "gap_eV": {"r²SCAN": 4.534, "HSE06": 5.551, "dielectric-dependent hybrid": 6.165, "that hybrid with spin–orbit coupling": 6.157}, "structure_before_relaxing_A": {"symbols": ["O", "O", "O", "O", "O", "O", "O", "O", "O", "O", "O", "O", "Zr", "Zr", "Zr", "Sn", "Ba", "Sr", "Ba", "Sr"], "cell": [[5.708, 0.0, 0.0], [0.0, 5.708, 0.0], [0.0, 0.0, 8.408307]], "positions": [[1.2843, 1.5697, -0.210188], [4.1383, 1.2843, 0.210188], [1.5697, 4.4237, -0.210188], [4.4237, 4.1383, 0.210188], [0.285427, 0.0, 2.102077], [2.568573, 2.854, 2.102077], [1.5697, 1.2843, 4.414341], [4.4237, 1.5697, 3.993965], [1.2843, 4.1383, 4.414341], [4.1383, 4.4237, 3.993965], [-0.285427, 0.0, 6.30623], [3.139427, 2.854, 6.30623], [0.0, 0.0, 0.0], [2.854, 2.854, 0.0], [0.0, 0.0, 4.204153], [2.854, 2.854, 4.204153], [2.854, 0.0, 2.102077], [0.0, 2.854, 2.102077], [2.854, 0.0, 6.30623], [0.0, 2.854, 6.30623]]}, "structure_after_relaxing_A": {"symbols": ["O", "O", "O", "O", "O", "O", "O", "O", "O", "O", "O", "O", "Zr", "Zr", "Zr", "Sn", "Ba", "Sr", "Ba", "Sr"], "cell": [[5.708, 0.0, 0.0], [0.0, 5.708, 0.0], [0.00123, -0.001356, 8.473769]], "positions": [[1.104022, 1.750238, 8.473684], [3.992899, 1.139378, -0.000491], [1.716331, 4.567266, 8.47426], [4.605207, 3.956406, 8.5e-05], [-0.000205, 0.000522, 2.120235], [2.855305, 2.853213, 2.127867], [1.635628, 1.238508, 4.237043], [4.512563, 1.681701, 4.237939], [1.196667, 4.024943, 4.23583], [4.073602, 4.468136, 4.236726], [5.709435, -0.001878, 6.353533], [2.853925, 2.853431, 6.345902], [-0.0, 0.0, -0.0], [2.854, 2.854, -0.0], [0.000615, -0.000678, 4.236884], [2.854615, 2.853322, 4.236884], [2.854532, -0.00042, 2.14133], [-0.000243, 2.85358, 2.136016], [2.854697, -0.000935, 6.332439], [0.001473, 2.853064, 6.337753]]}}, {"material": "LaInO₃", "is_an_ordered_model_of_an_alloy": false, "strains_along_the_cell_vectors_in_the_plane_percent": [-2.24, -2.24], "principal_strains_in_the_plane_percent": [-2.24, -2.24], "strain_along_the_growth_percent": 2.57, "mean_bonds_A": {"In–O": 2.154}, "mean_B_O_B_angles_degrees": {"in the plane": 143.8, "across the plane": 145.7}, "electronic_permittivity_r2scan": 4.46, "share_of_exact_exchange": 0.224, "orbitals_of_the_edges_r2scan": {"valence": {"O 2p": 0.928, "In 4d": 0.061, "La 4f": 0.008}, "conduction": {"O 2s": 0.253, "O 2p": 0.154, "In 5s": 0.332, "La 5s": 0.023, "La 6s": 0.225, "La 4f": 0.011}}, "gap_eV": {"r²SCAN": 3.573, "HSE06": 4.409, "dielectric-dependent hybrid": 4.899, "that hybrid with spin–orbit coupling": 4.899}, "structure_before_relaxing_A": {"symbols": ["O", "O", "O", "O", "O", "O", "O", "O", "O", "O", "O", "O", "In", "In", "In", "In", "La", "La", "La", "La"], "cell": [[5.708, 0.0, 0.0], [0.0, 5.708, 0.0], [0.0, 0.0, 8.370184]], "positions": [[1.2843, 1.5697, -0.20927], [4.1383, 1.2843, 0.20927], [1.5697, 4.4237, -0.20927], [4.4237, 4.1383, 0.20927], [0.28538, 0.0, 2.092546], [2.56862, 2.854, 2.092546], [1.2843, 1.5697, 4.394361], [4.1383, 1.2843, 3.975822], [1.5697, 4.4237, 4.394361], [4.4237, 4.1383, 3.975822], [-0.28538, 0.0, 6.277638], [3.13938, 2.854, 6.277638], [0.0, 0.0, 0.0], [2.854, 2.854, 0.0], [0.0, 0.0, 4.185092], [2.854, 2.854, 4.185092], [2.854, 0.0, 2.092546], [0.0, 2.854, 2.092546], [2.854, 0.0, 6.277638], [0.0, 2.854, 6.277638]]}, "structure_after_relaxing_A": {"symbols": ["O", "O", "O", "O", "O", "O", "O", "O", "O", "O", "O", "O", "In", "In", "In", "In", "La", "La", "La", "La"], "cell": [[5.708, 0.0, 0.0], [0.0, 5.708, 0.0], [0.0, 0.0, 8.468967]], "positions": [[1.136951, 1.713448, 7.951355], [3.990951, 1.140552, 0.517612], [1.717049, 4.567448, 7.951355], [4.571049, 3.994552, 0.517612], [0.617904, 0.212562, 2.117242], [2.236096, 3.066562, 2.117242], [1.136951, 1.713448, 4.752096], [3.990951, 1.140552, 3.716871], [1.717049, 4.567448, 4.752096], [4.571049, 3.994552, 3.716871], [5.090096, -0.212562, 6.351725], [3.471904, 2.641438, 6.351725], [0.0, -0.0, -0.0], [2.854, 2.854, -0.0], [0.0, -0.0, 4.234483], [2.854, 2.854, 4.234483], [2.934611, -0.26043, 2.117242], [-0.080611, 2.59357, 2.117242], [2.773389, 0.26043, 6.351725], [0.080611, 3.11443, 6.351725]]}}], "superlattice": {"thicknesses_A": {"Ba₀.₅Sr₀.₅Zr₀.₇₅Sn₀.₂₅O₃": 23.3, "LaInO₃": 27.5}, "atoms_held": [1, 3, 6, 8, 11, 14, 17, 20, 23, 26, 29, 31, 34, 36, 39, 42, 45, 48, 51, 53, 56, 59, 63, 66, 70, 73, 76, 79, 82, 85, 89, 92, 95, 98, 102, 105, 108, 111, 115, 118], "structure_before_relaxing_A": {"symbols": ["O", "O", "O", "O", "O", "O", "O", "O", "O", "O", "O", "O", "O", "O", "O", "O", "O", "O", "O", "O", "O", "O", "O", "O", "O", "O", "O", "O", "O", "O", "O", "O", "O", "Zr", "Zr", "Zr", "Zr", "Zr", "Zr", "Zr", "Zr", "Sn", "Sn", "Sn", "Ba", "Ba", "Ba", "Sr", "Sr", "Sr", "Ba", "Ba", "Sr", "Sr", "Sr", "O", "O", "O", "O", "O", "O", "O", "O", "O", "O", "O", "O", "O", "O", "O", "O", "O", "O", "O", "O", "O", "O", "O", "O", "O", "O", "O", "O", "O", "O", "O", "O", "O", "O", "O", "O", "O", "O", "O", "In", "In", "In", "In", "In", "In", "In", "In", "In", "In", "In", "In", "In", "La", "La", "La", "La", "La", "La", "La", "La", "La", "La", "La", "La", "La"], "cell": [[5.708, 0.0, 0.0], [0.0, 5.708, 0.0], [0.003382, -0.003729, 50.827007]], "positions": [[1.106175, 1.747865, 50.826923], [1.104022, 1.750238, 8.473684], [1.105252, 1.748882, 16.947453], [3.994129, 1.138022, 8.473278], [3.995359, 1.136666, 16.947047], [1.715101, 4.568622, 0.000491], [1.716331, 4.567266, 8.47426], [1.717561, 4.56591, 16.948029], [4.606437, 3.95505, 8.473854], [4.607667, 3.953694, 16.947623], [5.707795, 0.000522, 2.120235], [0.001025, 5.707166, 10.594004], [0.002255, 5.70581, 19.067773], [2.855305, 2.853213, 2.127867], [2.856535, 2.851857, 10.601636], [2.857765, 2.850501, 19.075405], [1.635628, 1.238508, 4.237043], [1.636858, 1.237152, 12.710812], [1.638088, 1.235796, 21.184581], [4.512563, 1.681701, 4.237939], [4.513793, 1.680345, 12.711708], [4.515023, 1.678989, 21.185477], [1.196667, 4.024943, 4.23583], [1.197897, 4.023587, 12.709599], [1.199127, 4.022231, 21.183368], [4.073602, 4.468136, 4.236726], [4.074832, 4.46678, 12.710495], [4.076062, 4.465424, 21.184264], [0.001435, 5.706122, 6.353533], [0.002665, 5.704766, 14.827302], [2.853925, 2.853431, 6.345902], [2.855155, 2.852075, 14.819671], [2.856385, 2.850719, 23.29344], [0.0, -0.0, 0.0], [0.00123, 5.706644, 8.473769], [0.00246, 5.705288, 16.947538], [2.85523, 2.852644, 8.473769], [2.85646, 2.851288, 16.947538], [0.000615, 5.707322, 4.236884], [0.001845, 5.705966, 12.710653], [0.003075, 5.70461, 21.184422], [2.854615, 2.853322, 4.236884], [2.855845, 2.851966, 12.710653], [2.857075, 2.85061, 21.184422], [2.854532, 5.70758, 2.14133], [2.855762, 5.706224, 10.615099], [2.856992, 5.704868, 19.088868], [5.707757, 2.85358, 2.136016], [0.000987, 2.852224, 10.609785], [0.002217, 2.850868, 19.083554], [2.854697, 5.707065, 6.332439], [2.855927, 5.705709, 14.806208], [0.001473, 2.853064, 6.337753], [0.002703, 2.851708, 14.811522], [0.003933, 2.850352, 23.285291], [1.140334, 1.709719, 24.902495], [1.140334, 1.709719, 33.371462], [1.140334, 1.709719, 41.840429], [3.994333, 1.136823, 25.937719], [3.994333, 1.136823, 34.406686], [3.994333, 1.136823, 42.875653], [3.990951, 1.140552, 0.517612], [1.720432, 4.563719, 24.902495], [1.720432, 4.563719, 33.371462], [1.720432, 4.563719, 41.840429], [4.574432, 3.990823, 25.937719], [4.574431, 3.990823, 34.406686], [4.574431, 3.990823, 42.875653], [4.571049, 3.994552, 0.517612], [0.621287, 0.208833, 27.537349], [0.621287, 0.208833, 36.006316], [0.621287, 0.208833, 44.475283], [2.239478, 3.062833, 27.537349], [2.239478, 3.062833, 36.006316], [2.239478, 3.062833, 44.475283], [1.140334, 1.709719, 30.172203], [1.140334, 1.709719, 38.64117], [1.140334, 1.709719, 47.110137], [3.994333, 1.136823, 29.136978], [3.994333, 1.136823, 37.605945], [3.994333, 1.136823, 46.074912], [1.720432, 4.563719, 30.172203], [1.720432, 4.563719, 38.64117], [1.720432, 4.563719, 47.110137], [4.574432, 3.990823, 29.136978], [4.574432, 3.990823, 37.605945], [4.574432, 3.990823, 46.074912], [5.093479, 5.491709, 23.302865], [5.093478, 5.491709, 31.771832], [5.093478, 5.491709, 40.240799], [5.093478, 5.491709, 48.709766], [3.475286, 2.637709, 31.771832], [3.475286, 2.637709, 40.240799], [3.475286, 2.637709, 48.709766], [0.003383, 5.704271, 25.420107], [0.003383, 5.704271, 33.889074], [0.003383, 5.704271, 42.358041], [2.857382, 2.850271, 25.420107], [2.857382, 2.850271, 33.889074], [2.857382, 2.850271, 42.358041], [2.854, 2.854, 0.0], [0.003383, 5.704271, 29.65459], [0.003383, 5.704271, 38.123557], [0.003383, 5.704271, 46.592524], [2.857382, 2.850271, 29.65459], [2.857382, 2.850271, 38.123557], [2.857382, 2.850271, 46.592524], [2.937993, 5.443841, 27.537349], [2.937993, 5.443841, 36.006316], [2.937993, 5.443841, 44.475283], [5.630772, 2.589841, 27.537349], [5.630772, 2.589841, 36.006316], [5.630772, 2.589841, 44.475283], [2.776771, 0.256701, 23.302865], [2.776771, 0.256701, 31.771832], [2.776771, 0.256701, 40.240799], [2.776771, 0.256701, 48.709766], [0.083994, 3.110701, 31.771832], [0.083994, 3.110701, 40.240799], [0.083994, 3.110701, 48.709766]]}, "structure_after_relaxing_A": {"symbols": ["O", "O", "O", "O", "O", "O", "O", "O", "O", "O", "O", "O", "O", "O", "O", "O", "O", "O", "O", "O", "O", "O", "O", "O", "O", "O", "O", "O", "O", "O", "O", "O", "O", "Zr", "Zr", "Zr", "Zr", "Zr", "Zr", "Zr", "Zr", "Sn", "Sn", "Sn", "Ba", "Ba", "Ba", "Sr", "Sr", "Sr", "Ba", "Ba", "Sr", "Sr", "Sr", "O", "O", "O", "O", "O", "O", "O", "O", "O", "O", "O", "O", "O", "O", "O", "O", "O", "O", "O", "O", "O", "O", "O", "O", "O", "O", "O", "O", "O", "O", "O", "O", "O", "O", "O", "O", "O", "O", "O", "In", "In", "In", "In", "In", "In", "In", "In", "In", "In", "In", "In", "In", "La", "La", "La", "La", "La", "La", "La", "La", "La", "La", "La", "La", "La"], "cell": [[5.708, 0.0, 0.0], [0.0, 5.708, 0.0], [0.003382, -0.003729, 50.827007]], "positions": [[1.179489, 1.655464, 50.394912], [1.104022, 1.750238, 8.473684], [1.096493, 1.753904, 16.926256], [3.994129, 1.138022, 8.473278], [4.004931, 1.16042, 16.993709], [1.69918, 4.585439, -0.44008], [1.716331, 4.567266, 8.47426], [1.715219, 4.574864, 16.914936], [4.606437, 3.95505, 8.473854], [4.586324, 3.970016, 16.966738], [5.863283, 0.093523, 2.106586], [0.001025, 5.707166, 10.594004], [0.077924, 5.62497, 19.079623], [2.582243, 2.86073, 2.16008], [2.856535, 2.851857, 10.601636], [2.697584, 2.8749, 19.09436], [1.611985, 1.240295, 4.327433], [1.636858, 1.237152, 12.710812], [1.698433, 1.183245, 21.404024], [4.465513, 1.650112, 4.1797], [4.513793, 1.680345, 12.711708], [4.560828, 1.721366, 20.94313], [1.178615, 4.034338, 4.34483], [1.197897, 4.023587, 12.709599], [1.203773, 4.036254, 21.347281], [4.087413, 4.440677, 4.150345], [4.074832, 4.46678, 12.710495], [3.9816, 4.561298, 21.184238], [-0.049754, 5.72713, 6.357208], [0.002665, 5.704766, 14.827302], [2.916609, 2.859796, 6.346897], [2.855155, 2.852075, 14.819671], [3.214924, 2.664125, 23.233848], [-0.03975, 0.015839, 0.000449], [0.00123, 5.706644, 8.473769], [0.002964, 5.709453, 16.953429], [2.85523, 2.852644, 8.473769], [2.840545, 2.860266, 16.950099], [0.000841, 5.707943, 4.243673], [0.001845, 5.705966, 12.710653], [-0.019374, 5.721414, 21.209926], [2.825331, 2.851695, 4.231778], [2.855845, 2.851966, 12.710653], [2.880426, 2.862885, 21.202236], [2.848588, 5.690091, 2.119125], [2.855762, 5.706224, 10.615099], [2.848258, 5.731578, 19.109218], [5.724711, 2.825636, 2.226744], [0.000987, 2.852224, 10.609785], [0.033929, 2.904123, 19.044288], [2.856549, 5.694892, 6.327752], [2.855927, 5.705709, 14.806208], [-0.027672, 2.831668, 6.346757], [0.002703, 2.851708, 14.811522], [0.004983, 2.932322, 23.321776], [1.097343, 1.738257, 25.07886], [1.140334, 1.709719, 33.371462], [1.143681, 1.711134, 41.839835], [3.955293, 1.05329, 25.753989], [3.994333, 1.136823, 34.406686], [4.003564, 1.145846, 42.887643], [3.974323, 1.07306, 0.091936], [1.830656, 4.627081, 24.953443], [1.720432, 4.563719, 33.371462], [1.722033, 4.564654, 41.840636], [4.602239, 3.944072, 25.817235], [4.574431, 3.990823, 34.406686], [4.57388, 3.997381, 42.881327], [4.728672, 3.921383, 0.253614], [0.616589, 0.172609, 27.538436], [0.621287, 0.208833, 36.006316], [0.631619, 0.21483, 44.47309], [2.268574, 3.066318, 27.533122], [2.239478, 3.062833, 36.006316], [2.239659, 3.064397, 44.474501], [1.164476, 1.69226, 30.167762], [1.140334, 1.709719, 38.64117], [1.146287, 1.700666, 47.130411], [4.013392, 1.139513, 29.073867], [3.994333, 1.136823, 37.605945], [3.997065, 1.125915, 46.104847], [1.723657, 4.546677, 30.179785], [1.720432, 4.563719, 38.64117], [1.721743, 4.561668, 47.12499], [4.588203, 3.985194, 29.085574], [4.574432, 3.990823, 37.605945], [4.577327, 3.995957, 46.068986], [5.328914, 5.713004, 23.25542], [5.093385, 5.486313, 31.761011], [5.093478, 5.491709, 40.240799], [5.184765, 5.514042, 48.734546], [3.488868, 2.63003, 31.764116], [3.475286, 2.637709, 40.240799], [3.447721, 2.694563, 48.669579], [0.062567, 5.66639, 25.419167], [0.003383, 5.704271, 33.889074], [0.006888, 5.706452, 42.357316], [2.831514, 2.823675, 25.409698], [2.857382, 2.850271, 33.889074], [2.859729, 2.852542, 42.357034], [2.907404, 2.897863, 3.6e-05], [0.006881, 5.695831, 29.642363], [0.003383, 5.704271, 38.123557], [0.025609, 5.695525, 46.584766], [2.880717, 2.846945, 29.642067], [2.857382, 2.850271, 38.123557], [2.850132, 2.855741, 46.584779], [2.950225, 5.436401, 27.48559], [2.937993, 5.443841, 36.006316], [2.949493, 5.446508, 44.482063], [5.664564, 2.574729, 27.470642], [5.630772, 2.589841, 36.006316], [5.630889, 2.591502, 44.477524], [2.918912, 0.147736, 23.371516], [2.774952, 0.252287, 31.765049], [2.776771, 0.256701, 40.240799], [2.81592, 0.275251, 48.711899], [0.099301, 3.105591, 31.755162], [0.083994, 3.110701, 40.240799], [0.074131, 3.080583, 48.744224]]}}, "run_times": ["r²SCAN relaxation of a strained layer in the DFT code, 4 runs (20 atoms): 33 to 243 s each on 16 vCPUs (AMD EPYC, Intel Xeon).", "r²SCAN bands and permittivity of a strained layer in the DFT code, 2 runs (20 atoms): 58 to 177 s each on 16 vCPUs (AMD EPYC, Intel Xeon).", "r²SCAN, HSE06, dielectric-dependent hybrid and spin–orbit levels of a strained layer in the DFT code, 2 runs (20 atoms): 236 to 348 s each on 16 vCPUs (AMD EPYC, Intel Xeon).", "r²SCAN relaxation of the superlattice (120 atoms): 353 s on 16 vCPUs (Intel Xeon)."]}